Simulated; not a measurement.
{"material": "amorphous SiO₂/largely crystalline HfO₂ with an oxide layer of 50% Rb and 50% Zr", "family": "dipole layers between amorphous silica and largely crystalline hafnia", "design": {"dopant": "Rb", "codopant": "Zr", "share": 50}, "added_cations_1e14_per_cm2": {"Rb": 3.63, "Zr": 3.63}, "method": "Learned potentials made this structure. NEP89 quenched the two films, and PET-MAD relaxed them, and then, with every mass set to 25 u, melted the middle of the stack at 5000 K, held it at 3200 K for 4.5 ps, cooled it to 1400 K in 9 ps and then to 100 K, and relaxed it. r²SCAN at 500 eV (PAW, Γ point, dipole correction) then relaxed it for up to 12 steps, towards 0.12 eV/Å. Atoms tagged 0 stayed where the potentials put them, and those tagged 2 moved as one body. The undoped stacks' and crystalline oxides' values were calculated beforehand in the DFT code, with the same PAW files. A threshold shift is the vacuum step of a blank, which is the same stack with a layer of HfO₂, less this stack's.", "check_against_measurements": "This method missed its check: for six elements, differences between mean shifts were 0.32 V off, where 0.25 was allowed and predicting no change gives 0.44. That supports a large change's direction, and not its size. The other quantities are unchecked. No measured shift was compared for Rb. No measured shift was compared for Zr.", "limits": "There is no silicon channel, gate metal or fixed charge, and the layer was put at the interface by hand. The potentials have no explicit long-range electrostatics. PET-MAD's energies favour large dipoles more than r²SCAN's do, so it probably exaggerates differences between layers. The slab's free faces can set its gap. The melt's height is fixed by an assumed volume for each oxide, which the added thickness mostly repeats.", "note": "This is one small glass. Its step scatters from glass to glass by 0.6 to 1.2 V, depending on the layer, so only the mean of many is a prediction. A state's shares are as the DFT code divides it among the atoms, and another division would give other shares.", "zero_of_the_shifts": "The blank only adds HfO₂ to HfO₂, which should shift nothing, yet its vacuum step lies 0.26 ± 0.05 V from that of the stack with no layer, for an unknown cause. So the zero of these shifts is unsure by about that much, and those from the blank were mostly more negative than the measured ones.", "threshold_shift_of_all_cells_V": {"mean": -1.13, "standard_error": 0.084, "cells": 127, "mean_from_the_stack_with_no_layer": -0.869}, "r2SCAN": {"vacuum_step_hafnia_less_silica_eV": 0.913, "slab_gap_eV": 3.683, "highest_filled_state_shares": {"O": 0.95, "Si": 0.0, "Hf": 0.04, "Rb": 0.0, "Zr": 0.01}, "lowest_empty_state_shares": {"O": 0.67, "Si": 0.19, "Hf": 0.01, "Rb": 0.03, "Zr": 0.11}, "threshold_shift_V": -2.689, "largest_force_left_eV_per_angstrom": 0.096, "dopants": {"Rb": {"effective_coordination_number": 7.74, "oxygen_bond_angstrom": 2.941, "share_of_its_oxygens_on_Si": 0.63, "share_of_its_oxygens_on_Hf": 0.33}, "Zr": {"effective_coordination_number": 5.41, "oxygen_bond_angstrom": 2.079, "share_of_its_oxygens_on_Si": 0.35, "share_of_its_oxygens_on_Hf": 0.53}}, "Si_O_Si_bridges": 44, "oxygens_on_one_Si": 8, "O_O_bonds": 0}, "structure_from_the_learned_potentials": {"cell_angstrom": [10.5, 10.5, 30.0], "elements": "O O Si O Si Si Si O O O O Si O O O O O O O Si O Si O Si O Si Si O O Si O Si O O O O O Si O O Si O Si Si O O Si O O O O Si Si O O O Si O Si O O O O O O O O Si O Si Si O O O O O Hf O O Hf Hf Hf O O Hf O O O O O Hf O O Hf Hf Hf Hf O O O O O Hf O Hf O O O Hf O O O O O O O Hf Hf Hf Hf Hf O Hf Hf O O O O O O Hf O O Hf O O O Hf O O Hf O O O Rb O O Zr O Zr O O O Rb Rb Zr O O O Zr Rb O", "tags": "101011100100100101101010100100100100001110111010000001001110011101100010112121111111211222211212121111211221211222221111112121111111211112211111111111111111111111", "positions_angstrom": [[3.631, 1.273, 10.164], [4.858, 1.587, 7.801], [4.984, 6.798, 9.708], [4.294, 5.002, 6.88], [0.36, 3.04, 11.796], [3.025, 1.412, 11.678], [0.4, 7.055, 13.471], [9.667, 4.363, 6.284], [8.791, 8.791, 8.427], [9.949, 1.708, 12.014], [9.619, 6.216, 7.947], [8.195, 3.984, 6.905], [5.437, 6.693, 12.946], [8.882, 0.385, 5.333], [7.023, 5.058, 6.549], [10.204, 3.868, 10.513], [2.601, 3.229, 6.068], [2.254, 0.066, 12.194], [7.894, 2.741, 10.819], [2.325, 1.642, 6.169], [3.547, 8.388, 12.381], [7.65, 1.052, 6.178], [2.76, 9.46, 14.687], [9.894, 7.629, 8.684], [6.023, 9.201, 13.06], [5.708, 5.776, 7.136], [1.197, 8.036, 6.408], [9.62, 6.47, 12.64], [0.794, 8.129, 8.005], [0.125, 5.529, 6.853], [5.487, 8.012, 10.649], [8.999, 10.402, 8.433], [2.305, 1.253, 7.772], [6.044, 4.175, 12.859], [0.942, 1.291, 5.426], [7.701, 0.554, 7.73], [5.988, 5.991, 8.724], [3.509, 1.893, 8.679], [7.714, 0.345, 12.093], [7.994, 8.201, 11.779], [4.936, 5.249, 12.365], [0.524, 9.231, 5.555], [7.661, 9.414, 12.902], [5.134, 8.137, 12.247], [1.879, 2.572, 11.458], [8.339, 3.732, 8.501], [2.373, 9.222, 13.136], [3.242, 3.494, 8.688], [4.696, 9.592, 7.245], [5.389, 7.23, 6.475], [7.774, 2.646, 6.126], [4.857, 0.524, 6.543], [4.173, 8.086, 7.152], [8.16, 5.53, 10.661], [3.883, 7.493, 8.646], [3.593, 0.827, 5.56], [8.604, 4.028, 10.093], [0.847, 8.601, 13.128], [8.84, 6.899, 11.328], [1.544, 5.079, 7.513], [6.196, 0.616, 5.645], [0.384, 3.816, 13.174], [4.109, 1.752, 12.817], [9.993, 7.374, 10.26], [0.556, 6.672, 5.787], [9.143, 0.502, 9.902], [4.539, 5.621, 10.782], [10.387, 0.167, 5.913], [2.803, 8.039, 6.292], [2.924, 4.26, 7.283], [8.609, 1.309, 11.195], [10.269, 0.291, 7.523], [5.003, 2.775, 21.422], [8.53, 0.957, 21.812], [6.093, 4.524, 22.844], [4.06, 9.983, 17.53], [1.818, 6.27, 23.82], [5.135, 6.163, 21.272], [10.489, 6.489, 14.93], [1.938, 6.65, 19.848], [0.028, 2.543, 17.331], [6.14, 9.925, 18.286], [6.272, 7.949, 18.573], [8.485, 8.09, 21.83], [9.503, 1.022, 23.598], [7.659, 2.718, 20.151], [1.736, 0.782, 17.098], [6.092, 1.024, 22.851], [8.289, 2.772, 23.945], [3.148, 8.022, 23.782], [6.981, 6.276, 22.225], [8.49, 9.446, 14.253], [3.302, 3.494, 15.316], [1.818, 9.768, 23.824], [4.046, 8.115, 21.936], [6.982, 2.773, 22.226], [1.447, 3.098, 20.234], [8.287, 6.266, 23.941], [7.59, 6.338, 20.224], [0.268, 7.628, 20.272], [9.292, 6.664, 18.125], [1.825, 7.99, 17.961], [9.505, 4.522, 23.586], [1.386, 5.559, 18.208], [6.421, 2.791, 17.794], [3.144, 1.02, 23.772], [0.067, 2.764, 22.882], [2.371, 6.034, 15.826], [6.982, 9.774, 22.229], [8.414, 4.512, 21.837], [2.575, 6.388, 21.945], [8.287, 9.768, 23.951], [0.066, 6.27, 22.885], [0.066, 9.768, 22.894], [6.091, 8.024, 22.852], [0.778, 4.517, 24.658], [4.046, 4.481, 21.949], [4.016, 0.961, 21.885], [8.91, 9.939, 16.405], [8.568, 4.554, 19.629], [5.461, 6.337, 19.204], [4.382, 3.114, 17.69], [9.504, 8.022, 23.594], [8.944, 7.981, 19.69], [3.146, 4.524, 23.77], [3.682, 7.624, 19.93], [2.872, 1.309, 20.127], [2.701, 9.728, 22.014], [7.429, 9.782, 20.147], [1.914, 2.982, 18.264], [2.201, 9.45, 16.677], [5.075, 9.804, 21.297], [0.778, 1.022, 24.667], [8.684, 0.914, 19.708], [9.584, 1.256, 16.151], [8.852, 3.565, 17.818], [2.508, 2.874, 21.985], [1.817, 2.769, 23.818], [0.777, 8.016, 24.666], [9.296, 9.616, 18.468], [3.433, 1.405, 18.268], [2.946, 4.639, 20.128], [7.638, 1.047, 17.987], [10.459, 1.779, 19.395], [1.831, 5.735, 10.365], [1.698, 6.248, 12.999], [0.753, 3.804, 15.968], [0.439, 6.846, 16.932], [6.957, 9.546, 16.544], [2.946, 4.576, 17.254], [0.011, 4.442, 20.17], [6.183, 2.822, 15.71], [0.199, 8.89, 16.179], [5.211, 7.603, 15.686], [0.873, 1.194, 14.315], [4.885, 3.046, 14.184], [6.54, 4.624, 18.656], [4.305, 5.918, 17.694], [5.399, 1.262, 18.856], [1.859, 4.755, 14.385], [8.479, 4.378, 14.731], [3.658, 4.605, 13.115]]}, "structure_after_r2SCAN": {"cell_angstrom": [10.5, 10.5, 30.0], "elements": "O O Si O Si Si Si O O O O Si O O O O O O O Si O Si O Si O Si Si O O Si O Si O O O O O Si O O Si O Si Si O O Si O O O O Si Si O O O Si O Si O O O O O O O O Si O Si Si O O O O O Hf O O Hf Hf Hf O O Hf O O O O O Hf O O Hf Hf Hf Hf O O O O O Hf O Hf O O O Hf O O O O O O O Hf Hf Hf Hf Hf O Hf Hf O O O O O O Hf O O Hf O O O Hf O O Hf O O O Rb O O Zr O Zr O O O Rb Rb Zr O O O Zr Rb O", "tags": "101011100100100101101010100100100100001110111010000001001110011101100010112121111111211222211212121111211221211222221111112121111111211112211111111111111111111111", "positions_angstrom": [[3.637, 1.257, 10.149], [4.858, 1.587, 7.801], [4.962, 6.778, 9.705], [4.294, 5.002, 6.88], [0.304, 3.001, 11.75], [2.945, 1.376, 11.636], [0.268, 7.088, 13.476], [9.667, 4.363, 6.284], [8.791, 8.791, 8.427], [9.857, 1.709, 12.04], [9.619, 6.216, 7.947], [8.195, 3.984, 6.905], [5.32, 6.685, 12.922], [8.882, 0.385, 5.333], [7.023, 5.058, 6.549], [10.147, 3.828, 10.473], [2.601, 3.229, 6.068], [2.156, 0.035, 12.107], [7.824, 2.72, 10.792], [2.325, 1.642, 6.169], [3.443, 8.374, 12.294], [7.65, 1.052, 6.178], [2.64, 9.419, 14.599], [9.894, 7.629, 8.684], [5.942, 9.182, 13.006], [5.708, 5.776, 7.136], [1.197, 8.036, 6.408], [9.559, 6.423, 12.589], [0.794, 8.129, 8.005], [0.125, 5.529, 6.853], [5.444, 7.997, 10.634], [8.999, 10.402, 8.433], [2.305, 1.253, 7.772], [5.956, 4.168, 12.838], [0.942, 1.291, 5.426], [7.701, 0.554, 7.73], [5.988, 5.991, 8.724], [3.509, 1.893, 8.679], [7.613, 0.313, 12.005], [7.923, 8.174, 11.705], [4.847, 5.233, 12.344], [0.524, 9.231, 5.555], [7.577, 9.386, 12.821], [5.031, 8.125, 12.217], [1.79, 2.505, 11.333], [8.339, 3.732, 8.501], [2.245, 9.189, 13.055], [3.242, 3.494, 8.688], [4.696, 9.592, 7.245], [5.389, 7.23, 6.475], [7.774, 2.646, 6.126], [4.857, 0.524, 6.543], [4.173, 8.086, 7.152], [8.107, 5.514, 10.617], [3.883, 7.493, 8.646], [3.593, 0.827, 5.56], [8.553, 4.008, 10.095], [0.7, 8.616, 13.022], [8.788, 6.877, 11.292], [1.544, 5.079, 7.513], [6.196, 0.616, 5.645], [0.386, 3.842, 13.076], [3.967, 1.741, 12.814], [9.971, 7.354, 10.249], [0.556, 6.672, 5.787], [9.148, 0.515, 9.892], [4.497, 5.593, 10.743], [10.387, 0.167, 5.913], [2.803, 8.039, 6.292], [2.924, 4.26, 7.283], [8.55, 1.296, 11.182], [10.269, 0.291, 7.523], [4.864, 2.826, 21.275], [8.366, 1.024, 21.667], [5.936, 4.573, 22.704], [3.969, 9.996, 17.379], [1.662, 6.32, 23.681], [4.981, 6.21, 21.149], [10.266, 6.552, 14.91], [1.805, 6.709, 19.747], [-0.114, 2.551, 17.238], [6.027, 9.95, 18.105], [6.154, 7.981, 18.382], [8.331, 8.15, 21.692], [9.347, 1.071, 23.459], [7.486, 2.754, 19.947], [1.635, 0.776, 17.008], [5.935, 1.073, 22.712], [8.133, 2.821, 23.806], [2.991, 8.071, 23.643], [6.824, 6.326, 22.086], [8.432, 9.413, 14.145], [3.221, 3.544, 15.302], [1.662, 9.817, 23.685], [3.905, 8.171, 21.817], [6.825, 2.822, 22.087], [1.311, 3.094, 20.116], [8.131, 6.315, 23.802], [7.415, 6.416, 20.109], [0.1, 7.65, 20.148], [9.119, 6.579, 18.09], [1.683, 8.015, 17.91], [9.348, 4.572, 23.446], [1.216, 5.579, 18.146], [6.31, 2.828, 17.794], [2.987, 1.069, 23.632], [-0.09, 2.813, 22.743], [2.171, 6.066, 15.813], [6.825, 9.823, 22.09], [8.25, 4.554, 21.677], [2.425, 6.426, 21.806], [8.13, 9.817, 23.812], [-0.091, 6.319, 22.746], [-0.091, 9.817, 22.754], [5.934, 8.073, 22.713], [0.622, 4.566, 24.519], [3.898, 4.528, 21.818], [3.878, 1.007, 21.768], [8.798, 9.98, 16.263], [8.447, 4.656, 19.467], [5.332, 6.41, 19.093], [4.276, 3.152, 17.661], [9.347, 8.071, 23.455], [8.776, 8.022, 19.584], [2.989, 4.573, 23.631], [3.563, 7.677, 19.809], [2.744, 1.326, 20.002], [2.55, 9.779, 21.881], [7.286, 9.814, 20.007], [1.784, 2.975, 18.146], [2.082, 9.442, 16.607], [4.931, 9.851, 21.168], [0.621, 1.071, 24.528], [8.53, 0.949, 19.575], [9.52, 1.277, 15.987], [8.707, 3.571, 17.686], [2.378, 2.914, 21.855], [1.661, 2.818, 23.679], [0.62, 8.066, 24.526], [9.135, 9.612, 18.318], [3.329, 1.417, 18.16], [2.799, 4.664, 19.962], [7.528, 1.067, 17.821], [10.328, 1.755, 19.262], [1.783, 5.685, 10.49], [1.616, 6.324, 13.068], [0.621, 3.804, 15.869], [0.273, 6.872, 16.894], [6.841, 9.591, 16.356], [2.821, 4.608, 17.261], [-0.148, 4.402, 20.037], [6.067, 2.849, 15.669], [0.094, 8.914, 16.098], [5.076, 7.63, 15.611], [0.992, 1.296, 14.322], [4.788, 3.047, 14.176], [6.418, 4.705, 18.542], [4.174, 5.967, 17.595], [5.287, 1.252, 18.766], [1.774, 4.768, 14.381], [8.424, 4.272, 14.661], [3.548, 4.607, 13.052]]}, "run_times": ["melt and quench of 2 cells with the learned potential PET-MAD, 64 runs (162 atoms): 2,123 to 4,220 s each on 4 vCPUs (AMD EPYC, Intel Xeon).", "r²SCAN relaxation, 127 runs (162 atoms): 100 to 1,238 s each on 16 vCPUs (AMD EPYC, Intel Xeon).", "HSE06 single point, 4 runs (162 atoms): 411 to 592 s each on 16 vCPUs (AMD EPYC)."]}